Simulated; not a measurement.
{"formula": "BaZn2(AsO4)2", "space_group": "P2_1/c", "property": "point defect", "of": {"defect": "K on Ba's site"}, "method": {"name": "r²SCAN supercell at one k-point, searched from several starting structures in PBEsol, relaxed in VASP, given its energies by single points in our DFT code, corrected for its size, and set against HSE06's band edges", "program": "VASP 6.6.1 for the supercells' structures, with our DFT code for their energies, our DFT code for the band edges and the permittivity, and pydefect 0.10.1 for the correction", "known_error": "Twenty-four acceptors' levels were 0.26 eV from measured ones on average, and mostly too deep, and localised holes were up to 0.8 eV too deep; formation energies were 0.5 eV off for Schottky and Frenkel pairs, nearly all in halides, and a like calculation of neutral oxygen vacancies was 0.8 eV off. All those tests but the oxygen vacancies' had VASP's energies for the supercells, and not our DFT code's. The cells weren't relaxed again in our DFT code, which would usually change the energies only slightly. A capture's relaxation and emission peak are more sensitive to that."}, "notes": ["Charges from +1 to −1 were calculated, in a supercell of 104 atoms whose images lie 12.7 Å apart. There, at one mean-value k-point, away from Γ, VASP relaxed ten defect structures with PBEsol, and then, with r²SCAN, the best at each charge that the defect held. A relaxation stops, often at its first step in the second functional, once it is predicted to gain under 4 meV more in the first or 8 meV in the second, and that gain is counted. One that runs out of steps may have up to 50 meV left. The size correction (after Kumagai and Oba) uses a static permittivity of 7.2 to 7.5 by axis.", "This K has no valence electron left to give once the defect's charge is −1, so at +1 the further holes are on the host's atoms. Only the nearest neighbours are listed, so longer bonds may be left out. HSE06 often makes so wide a gap too narrow, by a few tenths of an eV or, in the widest, by over 2 eV, so levels may lie further from one edge or both than is given, and one just inside the true gap may be missed. The edges' error also passes into the formation energies of charged states, and of those with a shallow or localised carrier.", "The remaining notes are on the crystal's structure and ground state.", "The gap in r²SCAN is typically 20 to 30% too narrow, by our tests."], "caution": "Some of these results are doubtful; see the notes after them.", "structure": {"cell": {"a": 8.831, "b": 10.027, "c": 9.405, "beta": 91.41}, "sites": [["Ba", "4e", 0.2491, 0.0855, 0.1097], ["Zn", "4e", 0.0804, 0.6857, 0.0568], ["Zn", "4e", 0.4291, 0.0758, 0.7194], ["As", "4e", 0.0598, 0.0861, 0.7431], ["As", "4e", 0.4476, 0.7007, 0.067], ["O", "4e", 0.0093, 0.0638, 0.3076], ["O", "4e", 0.06, 0.1958, 0.6081], ["O", "4e", 0.0547, 0.6308, 0.6226], ["O", "4e", 0.2364, 0.08, 0.8174], ["O", "4e", 0.282, 0.6424, 0.0018], ["O", "4e", 0.4195, 0.1942, 0.5594], ["O", "4e", 0.4383, 0.6381, 0.6206], ["O", "4e", 0.4903, 0.1032, 0.2959]], "relaxed_in": "r²SCAN", "starting_structure": "a measured one from the Crystallography Open Database"}, "values": {"host_band_gap_eV": 5.2, "stable_charges": [1, 0, -1], "transition_levels": [{"charges": "+1/0", "above_valence_band_eV": null, "below_conduction_band_eV": null}, {"charges": "0/-1", "above_valence_band_eV": 1.48, "below_conduction_band_eV": 3.71, "kind": "hole localised at the defect"}], "formation_energy_with_fermi_level_at_valence_band_top_eV": {"+1": null, "0": 1.65, "-1": 3.14}, "formation_energy_with_fermi_level_in_mid_gap_eV": 0.54, "growth_for_these_energies": {"favours_the_defect": "most", "chemical_potentials_from_elements_at_0_K_eV": {"K": -3.42, "Ba": -7.03}, "in_equilibrium_with": ["O₂ gas at 1000 K and 1 bar", "solid BaZnAs₂O₇ from the Materials Project", "solid KZnAsO₄ (structure by analogy)", "solid KZn₄(AsO₄)₃ (structure by analogy)"]}, "unpaired_electrons": {"+1": null, "0": 1, "-1": 0}, "capture_of_a_carrier": {"charge_before": 0, "captures": "electron", "zero_phonon_line_eV": 3.71, "relaxation_energy_eV": 1.19, "mean_phonon_energy_meV": 59, "huang_rhys_factor": 20.2, "classical_barrier_to_nonradiative_capture_eV": 1.32, "emission_peak_if_radiative_eV": 2.52, "emission_width_at_300_K_eV": 0.69}}, "ground_state": {"method": "r²SCAN", "program": "our DFT code", "energy_above_hull_meV_per_atom": 0, "magnetic_order": "none"}, "notes_on_the_results": {"notes": ["Aligned by the mean electrostatic potential, HSE06's valence-band top lies 0.90 eV below r²SCAN's, and its conduction-band bottom 0.44 eV above r²SCAN's, whose gap is 3.86 eV with the supercell's settings. Unless it is said below, a deep level stays put while those edges move, so its depth changes by that edge's shift.", "The formation energies and levels are from single points in our DFT code with r²SCAN, at the same k-point, on the structures that VASP relaxed: the perfect cell's and the defect's at charges of +1, 0 and −1, and also as the trapped hole distorts it. The elements' energies are our DFT code's too, as the chemical potentials are. The structures, the spins, the orbitals that decide which states count and the relaxation that follows a capture are VASP's. So are r²SCAN's own gap and band edges above, and the energy by which the perfect crystal traps a carrier, which therefore compares only roughly with the energies here.", "The level (+1/0) isn't settled, since if the localised hole comes out too deep, it comes out too near the valence band. At the level (0/−1) the hole is localised on a single O (one with 1 As, 1 K and 1 Zn neighbours). Its energy is taken from the orbital that it empties, in the distorted cell with that orbital filled, since r²SCAN would spread it out, and moves with the valence-band top from r²SCAN to HSE06.", "At a charge of −1, it has 7 O at 2.74 to 2.89 Å, where Ba had 7 O at 2.72 to 2.86 Å. At a charge of +1, it has 7 O at 2.70 to 2.89 Å, where Ba had 7 O at 2.72 to 2.86 Å, and 3 O atoms have moved 0.7 to 1.0 Å off their sites, and two O have formed a bond of 1.52 Å. At a charge of 0 the defect has the localised hole. 72% of its orbital is on one O, with 13% on another O nearby. The first O's bond to As, of 1.68 Å, lengthens by 0.09 Å, its bond to Zn, of 1.90 Å, lengthens by 0.09 Å, and its bond to K, of 2.74 Å, lengthens by 0.16 Å. Farther out, one O at 2.73 Å moves most, by 0.27 Å.", "At a charge of 0 the defect can capture an electron from the conduction-band bottom, which frees 3.71 eV. The atoms then move, by 3.5 amu^½ Å in mass-weighted distance, and give 1.19 eV to phonons, so the emission peaks at 2.52 eV. Of that relaxation, 0.33 eV is the correction for the cell's size, mostly for the ions' polarisation beyond it. The motion and its forces are only those within the cell. By the forces that set off that motion, the phonons' mean energy is 59 meV, and so the Huang–Rhys factor is 20. That makes the band 0.63 eV wide at half its height in the cold, and 0.69 eV at 300 K. The two states' parabolas cross 1.3 eV up, which is the classical barrier to capture without light. Any error in HSE06's gap passes into these energies. Stiff modes rule the phonons' mean energy, so the Huang–Rhys factor is a lower bound. The electron is taken from its band's edge, though by this method it first traps itself in this crystal, by 0.52 eV, which would lower the zero-phonon line by as much. In our tests in GaN, this method's emission peaks were 0.15 to 0.9 eV too low.", "By this method a hole also traps itself in the perfect crystal, by 0.83 eV, so no more than the rest of its depth binds it to the defect.", "O₂ is taken as no richer than at 1000 K and 1 bar, and all else is at 0 K. With the Fermi level less than 2.06 eV below the conduction-band bottom its energy is below zero, so it would form until it had pushed the Fermi level back.", "With two or more holes, this defect may have a lower structure than the search found, since two O atoms can then bond, and not every pair was tried. So the values that this is likeliest to change aren't given, and the others are for the structures that were found."]}, "run_times": {"this_property": ["Our DFT code, r²SCAN single point (52 atoms, 16 k-points): 13 s on 16 vCPUs (AMD EPYC).", "Our DFT code, HSE06 single point (52 atoms, 8 k-points): 4.2 min on 32 vCPUs (AMD EPYC).", "Our DFT code, r²SCAN single point with band energies (52 atoms, 24 k-points, bands at 4 k-points): 19 s on 16 vCPUs (AMD EPYC).", "Our DFT code, r²SCAN DFPT Γ-point phonons, permittivity and Born charges with their ground state (52 atoms, 16 k-points, further k-points of its own for the field's response): 4.8 min on 16 vCPUs (AMD EPYC).", "pydefect, finite-size charge corrections, 20 runs: 2 to 4 s each on 4 vCPUs (AMD EPYC), summing to 48 s.", "Our DFT code, r²SCAN single point, 5 runs (104 atoms, 1 k-point): from 39 s (charged cell) to 3.5 min (spin-polarised) on 4 vCPUs (Intel Xeon), summing to 9.9 min.", "Our DFT code, r²SCAN single point with band energies (52 atoms, 24 k-points, bands at 12 k-points): 3.4 min on 4 vCPUs (Intel Xeon).", "Its runs, timed or not, include those on the perfect crystal, and any on an element, but not those behind its hull of competing phases."]}}